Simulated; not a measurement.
{"series": "Responses to fields and strains: Wurtzites with 4 La on cation sites, in a cell of 48 formula units, as a film at +2% strain", "what_changes": "the host", "about": "These values are gathered from the members' own records, and the series may have further members that aren't given here. A pair of members is compared in the methods that have both. The methods disagree on it if two put it in opposite orders, each by more than any stated margin, and it's otherwise too close to tell if one is within that margin. Signs are counted likewise. A percentage is null where the mean size is within the margin. Agreement between methods doesn't show that they're right.", "quantities": [{"quantity": "the wurtzite phase's static permittivity along c", "methods_and_checks": [{"for": ["AlN", "Al0.75Sc0.25N", "Al0.67Sc0.33N"], "about": "DFT, for one domain at 0 K, from structures that the learned potential PET-MAD proposed. Each functional has its own relaxations. Against measurements, the static permittivity of stress-free cells in r²SCAN+rVV10 had errors of −35 to +15% (9 values) in AlN and its alloys."}, {"for": ["GaN"], "about": "DFT, for one domain at 0 K, from structures that the learned potential PET-MAD proposed. Each functional has its own relaxations. Against measurements, the static permittivity of stress-free cells in r²SCAN+rVV10 had errors of +0 to +1% (2 values) in GaN."}], "members": [{"member": "AlN", "r²SCAN+rVV10": 11.8, "r²SCAN": 11.8, "PBEsol": 12.69, "LDA": 12.4}, {"member": "GaN", "r²SCAN+rVV10": 12.69, "r²SCAN": 12.79, "PBEsol": 13.58, "LDA": 13.03}, {"member": "Al0.75Sc0.25N", "r²SCAN+rVV10": 16.0, "r²SCAN": 16.04, "PBEsol": 17.41, "LDA": 17.18}, {"member": "Al0.67Sc0.33N", "r²SCAN+rVV10": 16.6, "r²SCAN": 16.6, "PBEsol": 18.05, "LDA": 17.81}], "agreement": {"margin": 0.05, "all methods": {"on_each_member's_sign": {"agree": 4, "disagree": 0}, "on_each_pair's_order": {"agree": 6, "disagree": 0}}, "r²SCAN against r²SCAN+rVV10": {"on_each_member's_sign": {"agree": 4, "disagree": 0}, "on_each_pair's_order": {"agree": 6, "disagree": 0}, "mean_difference": 0.035, "mean_absolute_difference_as_percent_of_the_mean_size": 0.2, "mean_absolute_difference_in_changes_between_members_as_percent_of_their_mean_size": 1.9}, "PBEsol against r²SCAN+rVV10": {"on_each_member's_sign": {"agree": 4, "disagree": 0}, "on_each_pair's_order": {"agree": 6, "disagree": 0}, "mean_difference": 1.16, "mean_absolute_difference_as_percent_of_the_mean_size": 8.1, "mean_absolute_difference_in_changes_between_members_as_percent_of_their_mean_size": 12.4}, "LDA against r²SCAN+rVV10": {"on_each_member's_sign": {"agree": 4, "disagree": 0}, "on_each_pair's_order": {"agree": 6, "disagree": 0}, "mean_difference": 0.832, "mean_absolute_difference_as_percent_of_the_mean_size": 5.8, "mean_absolute_difference_in_changes_between_members_as_percent_of_their_mean_size": 18.0}}}, {"quantity": "the wurtzite phase's e33, in C/m²", "methods_and_checks": [{"for": ["AlN", "Al0.75Sc0.25N", "Al0.67Sc0.33N"], "about": "DFT, for one domain at 0 K, from structures that the learned potential PET-MAD proposed. Each functional has its own relaxations. Against measurements, the constants e of stress-free cells in r²SCAN+rVV10 had errors of −13 to +24% (14 values) in AlN and its alloys."}, {"for": ["GaN"], "about": "DFT, for one domain at 0 K, from structures that the learned potential PET-MAD proposed. Each functional has its own relaxations. This quantity wasn't checked against measurements in GaN."}], "members": [{"member": "AlN", "r²SCAN+rVV10": 1.92, "r²SCAN": 1.86, "PBEsol": 2.06, "LDA": 2.13}, {"member": "GaN", "r²SCAN+rVV10": 1.16, "r²SCAN": 1.1, "PBEsol": 1.18, "LDA": 1.24}, {"member": "Al0.75Sc0.25N", "r²SCAN+rVV10": 2.76, "r²SCAN": 2.68, "PBEsol": 3.01, "LDA": 3.13}, {"member": "Al0.67Sc0.33N", "r²SCAN+rVV10": 2.94, "r²SCAN": 2.86, "PBEsol": 3.15, "LDA": 3.25}], "agreement": {"margin": 0.015, "all methods": {"on_each_member's_sign": {"agree": 4, "disagree": 0}, "on_each_pair's_order": {"agree": 6, "disagree": 0}}, "r²SCAN against r²SCAN+rVV10": {"on_each_member's_sign": {"agree": 4, "disagree": 0}, "on_each_pair's_order": {"agree": 6, "disagree": 0}, "mean_difference": -0.07, "mean_absolute_difference_as_percent_of_the_mean_size": 3.2, "mean_absolute_difference_in_changes_between_members_as_percent_of_their_mean_size": 1.3}, "PBEsol against r²SCAN+rVV10": {"on_each_member's_sign": {"agree": 4, "disagree": 0}, "on_each_pair's_order": {"agree": 6, "disagree": 0}, "mean_difference": 0.155, "mean_absolute_difference_as_percent_of_the_mean_size": 7.1, "mean_absolute_difference_in_changes_between_members_as_percent_of_their_mean_size": 12.3}, "LDA against r²SCAN+rVV10": {"on_each_member's_sign": {"agree": 4, "disagree": 0}, "on_each_pair's_order": {"agree": 6, "disagree": 0}, "mean_difference": 0.243, "mean_absolute_difference_as_percent_of_the_mean_size": 11.0, "mean_absolute_difference_in_changes_between_members_as_percent_of_their_mean_size": 15.7}}}, {"quantity": "the wurtzite phase's d33 with its plane clamped, in pm/V", "methods_and_checks": [{"for": ["AlN", "Al0.75Sc0.25N", "Al0.67Sc0.33N"], "about": "DFT, for one domain at 0 K, from structures that the learned potential PET-MAD proposed. Each functional has its own relaxations. Against measurements, the constants d of stress-free cells in r²SCAN+rVV10 had errors of −22 to +28% (9 values) in AlN and its alloys."}, {"for": ["GaN"], "about": "DFT, for one domain at 0 K, from structures that the learned potential PET-MAD proposed. Each functional has its own relaxations. This quantity wasn't checked against measurements in GaN."}], "members": [{"member": "AlN", "r²SCAN+rVV10": 6.56, "r²SCAN": 6.35, "PBEsol": 7.75, "LDA": 7.67}, {"member": "GaN", "r²SCAN+rVV10": 3.75, "r²SCAN": 3.59, "PBEsol": 4.05, "LDA": 3.96}, {"member": "Al0.75Sc0.25N", "r²SCAN+rVV10": 13.81, "r²SCAN": 13.38, "PBEsol": 17.12, "LDA": 17.16}, {"member": "Al0.67Sc0.33N", "r²SCAN+rVV10": 16.44, "r²SCAN": 15.95, "PBEsol": 19.77, "LDA": 19.51}], "agreement": {"margin": 0.05, "all methods": {"on_each_member's_sign": {"agree": 4, "disagree": 0}, "on_each_pair's_order": {"agree": 6, "disagree": 0}}, "r²SCAN against r²SCAN+rVV10": {"on_each_member's_sign": {"agree": 4, "disagree": 0}, "on_each_pair's_order": {"agree": 6, "disagree": 0}, "mean_difference": -0.323, "mean_absolute_difference_as_percent_of_the_mean_size": 3.2, "mean_absolute_difference_in_changes_between_members_as_percent_of_their_mean_size": 2.7}, "PBEsol against r²SCAN+rVV10": {"on_each_member's_sign": {"agree": 4, "disagree": 0}, "on_each_pair's_order": {"agree": 6, "disagree": 0}, "mean_difference": 2.03, "mean_absolute_difference_as_percent_of_the_mean_size": 20.0, "mean_absolute_difference_in_changes_between_members_as_percent_of_their_mean_size": 24.7}, "LDA against r²SCAN+rVV10": {"on_each_member's_sign": {"agree": 4, "disagree": 0}, "on_each_pair's_order": {"agree": 6, "disagree": 0}, "mean_difference": 1.94, "mean_absolute_difference_as_percent_of_the_mean_size": 19.1, "mean_absolute_difference_in_changes_between_members_as_percent_of_their_mean_size": 25.1}}}, {"quantity": "the wurtzite phase's thickness coupling kt², in %", "methods_and_checks": [{"for": ["AlN", "Al0.75Sc0.25N", "Al0.67Sc0.33N"], "about": "DFT, for one domain at 0 K, from structures that the learned potential PET-MAD proposed. Each functional has its own relaxations. Against measurements, the coupling of stress-free cells in r²SCAN+rVV10 had errors of −4 to +94% (7 values) in AlN and its alloys."}, {"for": ["GaN"], "about": "DFT, for one domain at 0 K, from structures that the learned potential PET-MAD proposed. Each functional has its own relaxations. This quantity wasn't checked against measurements in GaN."}], "members": [{"member": "AlN", "r²SCAN+rVV10": 10.8, "r²SCAN": 10.2, "PBEsol": 12.4, "LDA": 13.0}, {"member": "GaN", "r²SCAN+rVV10": 3.7, "r²SCAN": 3.4, "PBEsol": 3.8, "LDA": 4.1}, {"member": "Al0.75Sc0.25N", "r²SCAN+rVV10": 21.2, "r²SCAN": 20.2, "PBEsol": 25.0, "LDA": 26.1}, {"member": "Al0.67Sc0.33N", "r²SCAN+rVV10": 24.8, "r²SCAN": 23.7, "PBEsol": 28.0, "LDA": 28.7}], "agreement": {"margin": 0.15, "all methods": {"on_each_member's_sign": {"agree": 4, "disagree": 0}, "on_each_pair's_order": {"agree": 6, "disagree": 0}}, "r²SCAN against r²SCAN+rVV10": {"on_each_member's_sign": {"agree": 4, "disagree": 0}, "on_each_pair's_order": {"agree": 6, "disagree": 0}, "mean_difference": -0.75, "mean_absolute_difference_as_percent_of_the_mean_size": 5.0, "mean_absolute_difference_in_changes_between_members_as_percent_of_their_mean_size": 3.8}, "PBEsol against r²SCAN+rVV10": {"on_each_member's_sign": {"agree": 4, "disagree": 0}, "on_each_pair's_order": {"agree": 6, "disagree": 0}, "mean_difference": 2.17, "mean_absolute_difference_as_percent_of_the_mean_size": 14.4, "mean_absolute_difference_in_changes_between_members_as_percent_of_their_mean_size": 17.2}, "LDA against r²SCAN+rVV10": {"on_each_member's_sign": {"agree": 4, "disagree": 0}, "on_each_pair's_order": {"agree": 6, "disagree": 0}, "mean_difference": 2.85, "mean_absolute_difference_as_percent_of_the_mean_size": 18.8, "mean_absolute_difference_in_changes_between_members_as_percent_of_their_mean_size": 20.6}}}, {"quantity": "the wurtzite phase's C33, in GPa", "methods_and_checks": [{"for": ["AlN", "Al0.75Sc0.25N", "Al0.67Sc0.33N"], "about": "DFT, for one domain at 0 K, from structures that the learned potential PET-MAD proposed. Each functional has its own relaxations. Against measurements, the stiffness of stress-free cells in r²SCAN+rVV10 had errors of −16 to +14% (19 values) in AlN and its alloys."}, {"for": ["GaN"], "about": "DFT, for one domain at 0 K, from structures that the learned potential PET-MAD proposed. Each functional has its own relaxations. Against measurements, the stiffness of stress-free cells in r²SCAN+rVV10 had errors of −2 to +5% (5 values) in GaN."}], "members": [{"member": "AlN", "r²SCAN+rVV10": 293.0, "r²SCAN": 293.0, "PBEsol": 266.0, "LDA": 278.0}, {"member": "GaN", "r²SCAN+rVV10": 311.0, "r²SCAN": 307.0, "PBEsol": 291.0, "LDA": 312.0}, {"member": "Al0.75Sc0.25N", "r²SCAN+rVV10": 200.0, "r²SCAN": 200.0, "PBEsol": 176.0, "LDA": 183.0}, {"member": "Al0.67Sc0.33N", "r²SCAN+rVV10": 179.0, "r²SCAN": 180.0, "PBEsol": 159.0, "LDA": 167.0}], "agreement": {"margin": 1.5, "all methods": {"on_each_member's_sign": {"agree": 4, "disagree": 0}, "on_each_pair's_order": {"agree": 6, "disagree": 0}}, "r²SCAN against r²SCAN+rVV10": {"on_each_member's_sign": {"agree": 4, "disagree": 0}, "on_each_pair's_order": {"agree": 6, "disagree": 0}, "mean_difference": -0.75, "mean_absolute_difference_as_percent_of_the_mean_size": 0.5, "mean_absolute_difference_in_changes_between_members_as_percent_of_their_mean_size": 3.1}, "PBEsol against r²SCAN+rVV10": {"on_each_member's_sign": {"agree": 4, "disagree": 0}, "on_each_pair's_order": {"agree": 6, "disagree": 0}, "mean_difference": -22.8, "mean_absolute_difference_as_percent_of_the_mean_size": 9.3, "mean_absolute_difference_in_changes_between_members_as_percent_of_their_mean_size": 5.1}, "LDA against r²SCAN+rVV10": {"on_each_member's_sign": {"agree": 4, "disagree": 0}, "on_each_pair's_order": {"agree": 6, "disagree": 0}, "mean_difference": -10.8, "mean_absolute_difference_as_percent_of_the_mean_size": 4.6, "mean_absolute_difference_in_changes_between_members_as_percent_of_their_mean_size": 11.7}}}]}